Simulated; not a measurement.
{"formula": "Sr2IrCu3Sn4", "space_group": "P-4m2", "property": "relaxed structure and formation energy", "method": {"name": "r²SCAN", "program": "dft", "known_error": "On alloys and other crystals with few anions or none in our tests, it missed measured formation enthalpies by 0.05 eV per atom and volumes by 1.5% on average. Its competing phases and elements may have used any of our builds. Put on one zero, their energies agreed within 0.13 meV per atom in nine of ten, but about one magnetic run in fifty ended in another state."}, "notes": ["A learned potential took the relaxation's first steps, and DFT finished it. No distortion of lower symmetry was looked for, except any that an order of spins or orbitals brings, so the crystal may be unstable against one.", "The values with spin–orbit coupling rest on a further run, with no atom moved. All the others leave it out.", "The hull is built from a list of measured and predicted phases of these elements, in the same method. Most of those were relaxed by a learned potential and then loosely by DFT, which in a few left the potential's cell as it was.", "In our tests the cohesive energies of 22 transition metals missed by 0.4 eV per atom on average, and a compound carries its elements' errors in proportion.", "The states at the Fermi level are averaged over about 0.1 eV.", "A label such as Cu1 counts that element's sites, in the structure's order.", "The formation energy is relative to fcc Sr (ferromagnetic in r²SCAN, unlike the real metal; the moments lower that metal by about 8 meV per Sr atom), fcc Ir, fcc Cu and grey Sn.", "Our list of phases has no other structure of this formula, so none was compared.", "r²SCAN puts grey tin, the reference for Sn, about 0.1 eV per atom too far below white tin, the metal (against the real difference in Mehl et al., arXiv:2010.07168). So a metal's formation energy can be about 0.1 eV too high for each Sn atom, as our fit to measured intermetallics also finds, with a wide scatter. That changes its energy above the hull only where elemental Sn is a competing phase."], "structure": {"cell": {"a": 4.537, "c": 10.791}, "sites": [["Sr", "2g", 0, 0.5, 0.2431], ["Ir", "1a", 0, 0, 0], ["Cu", "1b", 0.5, 0.5, 0], ["Cu", "2g", 0, 0.5, 0.6339], ["Sn", "1c", 0.5, 0.5, 0.5], ["Sn", "1d", 0, 0, 0.5], ["Sn", "2g", 0, 0.5, 0.8757]], "relaxed_in": "r²SCAN", "before_relaxation": {"source": "a calculated one from the Alexandria database", "space_group": "P-4m2", "cell": {"a": 4.594, "c": 10.829}, "sites": [["Sr", "2g", 0, 0.5, 0.2422], ["Ir", "1a", 0, 0, 0], ["Cu", "1b", 0.5, 0.5, 0], ["Cu", "2g", 0, 0.5, 0.6337], ["Sn", "1c", 0.5, 0.5, 0.5], ["Sn", "1d", 0, 0, 0.5], ["Sn", "2g", 0, 0.5, 0.8763]]}}, "values": {"formation_energy_eV_per_atom": -0.371, "energy_above_hull_meV_per_atom": 58, "cohesive_energy_eV_per_atom": 3.92, "band_gap_eV": 0.0, "states_at_fermi_level_per_eV_per_atom": 0.46, "unenhanced_sommerfeld_coefficient_mJ_per_K2_per_mol_of_atoms": 1.08, "density_g_per_cm3": 7.72, "volume_Å3_per_atom": 22.21, "magnetic_order": "none", "formation_energy_with_spin_orbit_eV_per_atom": -0.368, "band_gap_with_spin_orbit_eV": 0.0, "states_at_fermi_level_with_spin_orbit_per_eV_per_atom": 0.45, "dimensions_of_bonding": 3, "is_polar": false, "nearest_neighbours_Å": {"Cu–Sn": 2.61, "Ir–Sn": 2.64, "Sr–Sn": 3.45}, "neighbours": {"Sr": "8 Sn (4 at 3.45 and 4 at 3.58 Å), 2 Ir at 3.47 Å and 6 Cu at 3.47 Å [1 more Sn at 3.96 Å]", "Ir": "4 Sn at 2.64 Å, 4 Cu at 3.21 Å and 4 Sr at 3.47 Å", "Cu1": "4 Sn at 2.64 Å, 4 Ir at 3.21 Å and 4 Sr at 3.47 Å", "Cu2": "5 Sn (1 at 2.61 and 4 at 2.69 Å) and 4 Sr at 3.47 Å", "Sn1 and Sn2": "4 Cu at 2.69 Å, 4 Sn at 3.21 Å and 4 Sr at 3.58 Å [distorted cuboctahedron]", "Sn3": "3 Cu (1 at 2.61 and 2 at 2.64 Å), 2 Ir at 2.64 Å and 4 Sr at 3.45 Å [1 more Sr at 3.96 Å]"}, "lowest_mixture_of_other_formulas": [{"formula": "SrCu2Sn2", "space_group": "C2/m", "share_of_atoms": 0.5, "formation_energy_eV_per_atom": -0.374, "structure_is_from": "the Materials Project"}, {"formula": "SrIrSn2", "space_group": "Cmcm", "share_of_atoms": 0.4, "formation_energy_eV_per_atom": -0.606, "structure_is_by_analogy": true}, {"formula": "Cu", "share_of_atoms": 0.1}], "energy_above_that_mixture_meV_per_atom": 58}, "notes_on_the_results": {"notes": ["No lower state came from starting with parallel or opposed spins. The first, coarse run had moments, which died in the relaxation."]}, "run_times": {"relaxation_and_ground_state": ["The learned potential PET-MAD, first guess at the structure, which DFT may not use (10 atoms): 11 s on 4 vCPUs (AMD EPYC).", "r²SCAN single point, 8 runs: from 12 s (10 atoms, 144 k-points, light settings) to 65 s (20 atoms, 72 k-points, spin-polarised, light settings) on 4 vCPUs (AMD EPYC), summing to 4.0 min.", "r²SCAN single point (20 atoms, 72 k-points, spin-polarised, light settings): 26 s on 16 vCPUs (AMD EPYC).", "r²SCAN relaxation, 2 runs (10 atoms, 192 k-points, spin-polarised, 4 steps): 19 to 26 s each on 16 vCPUs (AMD EPYC).", "r²SCAN single point with band energies (10 atoms, 196 k-points, bands at 121 k-points): 21 s on 16 vCPUs (AMD EPYC).", "r²SCAN single point with density of states (10 atoms, 147 k-points, 1,176-point k-mesh for the density of states): 13 s on 16 vCPUs (AMD EPYC).", "r²SCAN+SOC single point with density of states (10 atoms, 147 k-points, 1,176-point k-mesh for the density of states): 64 s on 16 vCPUs (AMD EPYC).", "Together these used 62 vCPU-minutes."]}}